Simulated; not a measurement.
{"formula": "CsKCdCl4", "space_group": "P2_1/m", "property": "spin–orbit splittings at the band edges", "method": {"name": "r²SCAN with spin–orbit coupling", "program": "dft", "known_error": "In our tests on 11 semiconductors with no atom heavier than tellurium, r²SCAN's split-off energies were typically 5% under the measured ones (in Carrier and Wei, arXiv:cond-mat/0403409), while its gaps are usually too narrow, and its spin splittings have had only one test against measurement (Sakano et al., arXiv:1205.3005)."}, "notes": ["The bands, and so the gap, were made self-consistent with spin–orbit coupling, with no atom moved.", "The crystal has an inversion, which with time reversal keeps every level twofold, so no band's spins are split.", "The remaining notes are on the crystal's structure and ground state.", "The gap of a halide in r²SCAN+rVV10 is typically 25 to 35% too narrow, by our tests."], "structure": {"cell": {"a": 7.28, "b": 7.14, "c": 9.303, "beta": 108.28}, "sites": [["Cs", "2e", 0.2444, 0.25, 0.4421], ["K", "2e", 0.2769, 0.25, 0.9421], ["Cd", "2e", 0.7313, 0.25, 0.8221], ["Cl", "2e", 0.9118, 0.25, 0.6384], ["Cl", "2e", 0.942, 0.25, 0.085], ["Cl", "4f", 0.5054, 0.0097, 0.2295]], "relaxed_in": "r²SCAN+rVV10", "starting_structure": "a calculated one from the Alexandria database"}, "values": {"r²SCAN_gap_without_the_coupling_eV": 4.51, "r²SCAN_gap_with_the_coupling_eV": 4.51, "valence_top_at": "Γ", "conduction_bottom_at": "Γ", "valence_spin_splitting_meV": 0, "valence_spin_splitting_coefficient_α_eV_Å": 0, "conduction_spin_splitting_meV": 0, "conduction_spin_splitting_coefficient_α_eV_Å": 0}, "ground_state": {"method": "r²SCAN+rVV10", "program": "dft", "energy_above_hull_meV_per_atom": 63, "magnetic_order": "none"}, "notes_on_the_results": {"notes": ["Without the coupling, neither edge is a threefold level that lies clear of the other bands, so no split-off energy is given."]}, "run_times": {"this_property": ["r²SCAN single point (14 atoms, 24 k-points): 18 s on 4 vCPUs (Intel Xeon).", "r²SCAN single point (14 atoms, 90 k-points): 9 s on 16 vCPUs (Intel Xeon).", "r²SCAN single point with band energies (14 atoms, 24 k-points, bands at 75 k-points): 7 s on 16 vCPUs (AMD EPYC).", "r²SCAN single point with band energies (14 atoms, 24 k-points, bands at 12 k-points): 9 s on 4 vCPUs (AMD EPYC).", "r²SCAN+SOC single point with band energies (14 atoms, 24 k-points, with a search for the band edges over many further k-points): 26 s on 16 vCPUs (Intel Xeon).", "Together these used 13 vCPU-minutes."]}}